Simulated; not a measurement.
{"formula": "NaNbO3", "space_group": "Pbcm", "property": "relaxed structure and ground state", "method": {"name": "vdW-DF-cx", "program": "VASP 6.6.1", "in_general": "The crystal is relaxed with density functional theory in VASP, a plane-wave PAW code, using vdW-DF-cx, a nonlocal van der Waals functional, with spin. DFT starts from a learned potential's guess (PET-MAD or PET-OMat) where that lies near the starting structure, and from the starting structure too where the guess goes far. A few collinear magnetic orders are tried wherever a moment survives, and the relaxation keeps the starting symmetry unless such an order lowers it. All this is at 0 K, for perfectly ordered crystals, without zero-point energy, spin–orbit coupling or a Hubbard U. VASP gives the energies, forces and stresses, and our own optimiser moves the atoms and the cell, with the stress corrected for the finite cutoff."}, "values": {"volume_Å3_per_atom": 11.94, "density_g_per_cm3": 4.56, "formation_energy_eV_per_atom": -2.605, "band_gap_eV": 2.34, "least_direct_gap_eV": 2.34, "magnetic_order": "none"}, "structure": {"cell": {"a": 5.516, "b": 5.576, "c": 15.527}, "sites": [["Na", "4c", 0.2567, 0.25, 0], ["Na", "4d", 0.2585, 0.2091, 0.25], ["Nb", "8e", 0.2447, 0.7263, 0.1252], ["O", "4c", 0.6868, 0.25, 0], ["O", "4d", 0.1852, 0.7712, 0.25], ["O", "8e", 0.0394, 0.0414, 0.1089], ["O", "8e", 0.4612, 0.0332, 0.6416]], "relaxed_in": "vdW-DF-cx", "starting_structure": "a measured one from the Crystallography Open Database", "before_relaxation": {"space_group": "Pbcm", "cell": {"a": 5.501, "b": 5.562, "c": 15.537}, "sites": [["Na", "4c", 0.229, 0.25, 0], ["Na", "4d", 0.229, 0.217, 0.25], ["Nb", "8e", 0.2531, 0.7344, 0.1251], ["O", "4c", 0.678, 0.25, 0], ["O", "4d", 0.213, 0.778, 0.25], ["O", "8e", 0.035, 0.022, 0.113], ["O", "8e", 0.477, 0.051, 0.651]]}}, "measured": ["Measured at an unlisted temperature: a = 5.501 Å, b = 5.562 Å and c = 15.537 Å (Mishchuk et al., Inorganic Materials, 2004; COD 9014348). The relaxed volume is 0.5% larger. In the measured cell, the relaxed fractional coordinates put every atom within 0.20 Å of its measured place."], "notes_on_the_results": {"notes": ["Relaxed NaNbO₃: space group Pbcm, 40 atoms in the primitive cell, 11.94 Å³ per atom, 4.56 g/cm³", "Neighbours: Na1 has 9 O (3 at 2.37 to 2.38 and 6 at 2.75 to 2.86 Å) [3 more O at 3.12 to 3.14 Å]. Na2 has 10 O (8 at 2.47 to 2.67 and 2 at 3.09 to 3.16 Å) [2 more O at 3.31 Å]. Nb has 6 O at 1.89 to 2.12 Å [NbO₆ octahedron, uneven bonds, angles 84 to 97°]. O1 and O3 have 2 Nb at 1.89 to 2.11 Å (152 to 158° apart) and 3 Na (1 at 2.37 to 2.38 and 2 at 2.67 to 2.86 Å). O2 has 2 Nb at 1.98 Å (156° apart) and 4 Na (2 at 2.47, 1 at 3.09 and 1 at 3.16 Å). O4 has 2 Nb at 1.89 and 2.12 Å (162° apart) and 3 Na (1 at 2.48, 1 at 2.65 and 1 at 2.75 Å). The shortest Na–Nb distance is 3.29 Å, Na–Na 3.86 Å and Nb–Nb 3.88 Å.", "DFT ends in this structure both from the starting structure and from a learned potential's guess.", "Formation energy: −2.605 eV per atom, from bcc Na (space group Im-3m), bcc Nb (space group Im-3m) and O₂ molecules.", "Magnetism: no moments survive from a start with parallel spins.", "Band gap (vdW-DF-cx): 2.34 eV, direct, at Γ. The valence bands are as high at the zone-boundary point k = (0.5, 0.5, 0), to within 0.01 eV. Here k is in the reciprocal axes of the conventional cell."]}, "run_times": {"this_calculation": ["The learned potential PET-MAD, first guess at the structure, which DFT may not use (40 atoms): 10 s on 4 vCPUs (AMD EPYC).", "VASP, vdW-DF-cx single point, 3 runs (40 atoms): from 6.3 min (50 k-points) to 13 min (12 k-points, spin-polarised, light settings) on 32 vCPUs (AMD EPYC), summing to 31 min.", "The learned potential PET-OMat, finite-difference Hessian to precondition DFT's relaxation, 2 runs (40 atoms): 18 to 20 s each on 4 vCPUs (AMD EPYC).", "VASP, vdW-DF-cx relaxation, 2 runs (40 atoms): 9.1 min (12 k-points, 5 steps) and 11 min (9 k-points, 8 steps) on 32 vCPUs.", "VASP, vdW-DF-cx single point with band energies (40 atoms, 18 k-points, bands at 95 k-points): 18 min on 32 vCPUs (AMD EPYC).", "Together these used 37 vCPU-hours."]}}